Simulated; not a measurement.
{"series": "Wet etching of Si(CH=CH₂)(OH)₂–OSiH₃, with 3 further water molecules", "what_changes": "the etchant", "about": "These values are gathered from the members' own records, and the series may have further members that aren't given here. A pair of members is compared in the methods that have both. The methods disagree on it if two put it in opposite orders, each by more than any stated margin, and it's otherwise too close to tell if one is within that margin. Signs are counted likewise. A percentage is null where the mean size is within the margin. Agreement between methods doesn't show that they're right.", "quantities": [{"quantity": "the free-energy barrier at 25 °C, in kJ/mol, as the largest rise from the separate reactants, their complex or an intermediate", "methods_and_checks": ["Each cluster is a free molecule, whose name gives the bond that breaks after a dash, or as atoms 1 and 2 of its SMILES, and one step's rate isn't a film's etch rate. The functionals' values are def2-TZVPD single points by PySCF 2.15.1, in SMD water unless another continuum is named, on B3LYP-D4's structures, which a learned potential proposed, and with B3LYP-D4's vibrations. Any CCSD(T) is Psi4 1.11's DLPNO, with MP2's correction to the basis limit and ωB97M-V's solvation. The separate reactants are the cluster alone, and the etchant with its waters, each at 1 mol/L but for water, which is pure. Every method's barrier is along the path whose top is the lowest found by ωB97M-V, though it may start from a minimum beside that path, and every method's highest free energy is on that same path, which needn't be the lowest by the other methods. These calculations missed their check against measurements. ωB97M-V's barriers are 13 kJ/mol (17%) off on average for molecules in water, and order 49 of 53 clearly different pairs rightly, but its differences are about as far off as the measured ones are large. Against films' etch rates it's 27 kJ/mol (30%) off for Si, Ge and their compounds, and 44 (54%) too low for metals' oxides. It orders only 24 of 35 clear pairs of films rightly, and wrongly makes nitride faster than silica in dilute HF, and Ge slower than Si in H₂O₂.", {"for": ["OH⁻", "H₃O⁺ (hydrolysis)", "water, helped by H₃PO₄"], "about": "Water's own path also runs in such a bath, so a barrier above water's doesn't mean that this etchant slows the step."}, {"for": ["H₃O⁺ (hydrolysis)"], "about": "H₃O⁺ has to stay beside the bond, and one of its own few waters attacks, so its barrier is probably higher than in a bath. "}, {"for": ["HF with H₃O⁺"], "about": "The etchant's parts start together, and the cost of bringing them together from a dilute bath is left out."}], "members": [{"member": "water", "note": "Associative.", "ωB97M-V": 99.1, "PBE0-D3(BJ)": 93.9, "r²SCAN-D4": 84.5, "LC-ωPBE-D3(BJ)": 99.4, "ωB97M-V in C-PCM": 105.0}, {"member": "OH⁻", "note": "Associative.", "ωB97M-V": 54.0, "PBE0-D3(BJ)": 60.9, "r²SCAN-D4": 56.4, "LC-ωPBE-D3(BJ)": 56.7, "ωB97M-V in C-PCM": 50.5}, {"member": "H₃O⁺ (hydrolysis)", "note": "Associative. Its record lists a doubt.", "PBE0-D3(BJ)": 87.2, "r²SCAN-D4": 82.1, "LC-ωPBE-D3(BJ)": 88.6, "ωB97M-V in C-PCM": 87.4}, {"member": "HF", "note": "Associative.", "ωB97M-V": 53.4, "PBE0-D3(BJ)": 53.3, "r²SCAN-D4": 43.2, "LC-ωPBE-D3(BJ)": 54.4, "ωB97M-V in C-PCM": 67.5}, {"member": "F⁻", "note": "Associative.", "ωB97M-V": 59.9, "PBE0-D3(BJ)": 61.3, "r²SCAN-D4": 50.4, "LC-ωPBE-D3(BJ)": 69.8, "CCSD(T)": 63.5, "ωB97M-V in C-PCM": 56.4}, {"member": "HF₂⁻", "note": "Associative.", "ωB97M-V": 59.2, "PBE0-D3(BJ)": 60.0, "r²SCAN-D4": 48.2, "LC-ωPBE-D3(BJ)": 67.1, "ωB97M-V in C-PCM": 59.2}, {"member": "HF with H₃O⁺", "note": "Associative. Its zero leaves out the coming together of HF and H₃O⁺ from a dilute bath, whose free energy is +21 kJ/mol by ωB97M-V at 1 mol/L, from three waters round each.", "ωB97M-V": 61.4, "PBE0-D3(BJ)": 66.7, "r²SCAN-D4": 60.8, "LC-ωPBE-D3(BJ)": 68.7}, {"member": "H₃PO₄", "note": "Associative.", "ωB97M-V": 85.0, "PBE0-D3(BJ)": 78.8, "r²SCAN-D4": 72.2, "LC-ωPBE-D3(BJ)": 80.7, "ωB97M-V in C-PCM": 83.1}, {"member": "water, helped by H₃PO₄", "note": "Associative.", "ωB97M-V": 90.4, "PBE0-D3(BJ)": 81.3, "r²SCAN-D4": 72.7, "LC-ωPBE-D3(BJ)": 84.6, "ωB97M-V in C-PCM": 95.8}]}, {"quantity": "the path's highest free energy above the separate reactants at 25 °C, in kJ/mol", "methods_and_checks": ["Each cluster is a free molecule, whose name gives the bond that breaks after a dash, or as atoms 1 and 2 of its SMILES, and one step's rate isn't a film's etch rate. The functionals' values are def2-TZVPD single points by PySCF 2.15.1, in SMD water unless another continuum is named, on B3LYP-D4's structures, which a learned potential proposed, and with B3LYP-D4's vibrations. Any CCSD(T) is Psi4 1.11's DLPNO, with MP2's correction to the basis limit and ωB97M-V's solvation. The separate reactants are the cluster alone, and the etchant with its waters, each at 1 mol/L but for water, which is pure. Every method's barrier is along the path whose top is the lowest found by ωB97M-V, though it may start from a minimum beside that path, and every method's highest free energy is on that same path, which needn't be the lowest by the other methods. These calculations missed their check against measurements. ωB97M-V's barriers are 13 kJ/mol (17%) off on average for molecules in water, and order 49 of 53 clearly different pairs rightly, but its differences are about as far off as the measured ones are large. Against films' etch rates it's 27 kJ/mol (30%) off for Si, Ge and their compounds, and 44 (54%) too low for metals' oxides. It orders only 24 of 35 clear pairs of films rightly, and wrongly makes nitride faster than silica in dilute HF, and Ge slower than Si in H₂O₂.", {"for": ["OH⁻", "H₃O⁺ (hydrolysis)", "water, helped by H₃PO₄"], "about": "Water's own path also runs in such a bath, so a barrier above water's doesn't mean that this etchant slows the step."}, {"for": ["H₃O⁺ (hydrolysis)"], "about": "H₃O⁺ has to stay beside the bond, and one of its own few waters attacks, so its barrier is probably higher than in a bath. "}, {"for": ["HF with H₃O⁺"], "about": "The etchant's parts start together, and the cost of bringing them together from a dilute bath is left out."}], "members": [{"member": "water", "ωB97M-V": 99.1, "PBE0-D3(BJ)": 93.9, "r²SCAN-D4": 84.5, "LC-ωPBE-D3(BJ)": 99.4, "ωB97M-V in C-PCM": 105.0}, {"member": "OH⁻", "ωB97M-V": 43.5, "PBE0-D3(BJ)": 48.4, "r²SCAN-D4": 39.6, "LC-ωPBE-D3(BJ)": 52.0, "ωB97M-V in C-PCM": 37.5}, {"member": "H₃O⁺ (hydrolysis)", "PBE0-D3(BJ)": 87.2, "r²SCAN-D4": 82.1, "LC-ωPBE-D3(BJ)": 88.6, "ωB97M-V in C-PCM": 87.4}, {"member": "HF", "ωB97M-V": 53.4, "PBE0-D3(BJ)": 53.3, "r²SCAN-D4": 43.2, "LC-ωPBE-D3(BJ)": 54.4, "ωB97M-V in C-PCM": 67.5}, {"member": "F⁻", "ωB97M-V": 59.9, "PBE0-D3(BJ)": 61.3, "r²SCAN-D4": 50.4, "LC-ωPBE-D3(BJ)": 69.8, "CCSD(T)": 63.5, "ωB97M-V in C-PCM": 56.4}, {"member": "HF₂⁻", "ωB97M-V": 59.2, "PBE0-D3(BJ)": 60.0, "r²SCAN-D4": 48.2, "LC-ωPBE-D3(BJ)": 67.1, "ωB97M-V in C-PCM": 59.2}, {"member": "HF with H₃O⁺", "ωB97M-V": 61.4, "PBE0-D3(BJ)": 66.7, "r²SCAN-D4": 60.8, "LC-ωPBE-D3(BJ)": 68.7}, {"member": "H₃PO₄", "ωB97M-V": 85.0, "PBE0-D3(BJ)": 78.8, "r²SCAN-D4": 72.2, "LC-ωPBE-D3(BJ)": 80.7, "ωB97M-V in C-PCM": 83.1}, {"member": "water, helped by H₃PO₄", "ωB97M-V": 90.4, "PBE0-D3(BJ)": 81.3, "r²SCAN-D4": 72.7, "LC-ωPBE-D3(BJ)": 84.6, "ωB97M-V in C-PCM": 95.8}]}, {"quantity": "the free energy of the whole reaction with the neutral reagent, between separate molecules with no explicit water at 25 °C, in kJ/mol", "methods_and_checks": ["Each cluster is a free molecule, whose name gives the bond that breaks after a dash, or as atoms 1 and 2 of its SMILES, and one step's rate isn't a film's etch rate. The functionals' values are def2-TZVPD single points by PySCF 2.15.1, in SMD water unless another continuum is named, on B3LYP-D4's structures, which a learned potential proposed, and with B3LYP-D4's vibrations. Any CCSD(T) is Psi4 1.11's DLPNO, with MP2's correction to the basis limit and ωB97M-V's solvation. The separate reactants are the cluster alone, and the etchant with its waters, each at 1 mol/L but for water, which is pure.", "Against eight measured equilibria, ωB97M-V's net reactions are 28 kJ/mol (109%) too favourable for the four in which HF replaces a borate's OH, and 6 (47%) off on average for the rest.", {"for": ["HF"], "about": "Against the NBS tables (Wagman et al., J. Phys. Chem. Ref. Data 11, Suppl. 2, 1982), ωB97M-V in SMD hydrates a lone HF 14 kJ/mol (43%) too weakly, and a water 4 kJ/mol (16%) too strongly, which by itself makes the side with HF too high."}], "members": [{"member": "water", "ωB97M-V": 5.2, "PBE0-D3(BJ)": 5.9, "r²SCAN-D4": 4.4, "LC-ωPBE-D3(BJ)": 7.7, "CCSD(T)": 7.3, "ωB97M-V in C-PCM": 6.1}, {"member": "HF", "ωB97M-V": -32.1, "PBE0-D3(BJ)": -29.7, "r²SCAN-D4": -34.4, "LC-ωPBE-D3(BJ)": -28.5, "CCSD(T)": -30.1, "ωB97M-V in C-PCM": -28.8}, {"member": "H₃PO₄", "ωB97M-V": 9.6, "PBE0-D3(BJ)": 9.1, "r²SCAN-D4": 9.9, "LC-ωPBE-D3(BJ)": 9.4, "CCSD(T)": 10.6, "ωB97M-V in C-PCM": 8.5}], "agreement": {"margin": 4.0, "all methods": {"on_each_member's_sign": {"agree": 3, "disagree": 0}, "on_each_pair's_order": {"agree": 2, "disagree": 0, "too_close_to_tell": 1}}, "PBE0-D3(BJ) against ωB97M-V": {"on_each_member's_sign": {"agree": 3, "disagree": 0}, "on_each_pair's_order": {"agree": 2, "disagree": 0, "too_close_to_tell": 1}, "mean_difference": 0.867, "mean_absolute_difference_as_percent_of_the_mean_size": 7.7, "mean_absolute_difference_in_changes_between_members_as_percent_of_their_mean_size": 7.0}, "r²SCAN-D4 against ωB97M-V": {"on_each_member's_sign": {"agree": 3, "disagree": 0}, "on_each_pair's_order": {"agree": 3, "disagree": 0}, "mean_difference": -0.933, "mean_absolute_difference_as_percent_of_the_mean_size": 7.2, "mean_absolute_difference_in_changes_between_members_as_percent_of_their_mean_size": 6.2}, "LC-ωPBE-D3(BJ) against ωB97M-V": {"on_each_member's_sign": {"agree": 3, "disagree": 0}, "on_each_pair's_order": {"agree": 2, "disagree": 0, "too_close_to_tell": 1}, "mean_difference": 1.97, "mean_absolute_difference_as_percent_of_the_mean_size": 13.4, "mean_absolute_difference_in_changes_between_members_as_percent_of_their_mean_size": 9.1}, "CCSD(T) against ωB97M-V": {"on_each_member's_sign": {"agree": 3, "disagree": 0}, "on_each_pair's_order": {"agree": 2, "disagree": 0, "too_close_to_tell": 1}, "mean_difference": 1.7, "mean_absolute_difference_as_percent_of_the_mean_size": 10.9, "mean_absolute_difference_in_changes_between_members_as_percent_of_their_mean_size": 2.6}, "ωB97M-V in C-PCM against ωB97M-V": {"on_each_member's_sign": {"agree": 3, "disagree": 0}, "on_each_pair's_order": {"agree": 2, "disagree": 0, "too_close_to_tell": 1}, "mean_difference": 1.03, "mean_absolute_difference_as_percent_of_the_mean_size": 11.3, "mean_absolute_difference_in_changes_between_members_as_percent_of_their_mean_size": 10.6}}}]}